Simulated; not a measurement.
{"formula": "NbWMo3", "space_group": "C2/m", "property": "electric field gradients and quadrupole couplings", "method": {"name": "r²SCAN", "program": "dft", "known_error": "In our tests on 74 crystals, 83 quadrupole couplings of various elements lay typically 10% from the measured ones, and within 25% four times in five, though small ones can be far off."}, "notes": ["The gradients are for atoms at rest. Vzz is the tensor's principal value of largest size. A coupling is the size of eQVzz/h, for the isotope's tabulated quadrupole moment Q (Stone, IAEA, INDC(NDS)-0833, 2021). A site's number counts its element's sites in the structure's order.", "Spin–orbit coupling is left out, which can move the gradients at and beside W. In our tests it moved some heavy elements' by next to nothing, and Bi's in Bi₂Se₃ by over half.", "We haven't compared a gradient at W with measurement, so the known error doesn't cover it."], "caution": "Some of these results are doubtful; see the notes after them.", "structure": {"cell": {"a": 16.221, "b": 3.179, "c": 6.364, "beta": 101.03}, "sites": [["Nb", "4i", 0.1983, 0, 0.3466], ["W", "4i", 0.4016, 0, 0.955], ["Mo", "4i", 0.0008, 0, 0.7498], ["Mo", "4i", 0.1992, 0, 0.8513], ["Mo", "4i", 0.4013, 0, 0.449]], "relaxed_in": "r²SCAN", "starting_structure": "a calculated one from the Alexandria database"}, "values": {"sites": {"Nb": {"Vzz_1e21_V_per_m2": -1.61, "asymmetry": 0.82, "Vzz_axis": "along b", "isotope": "93Nb", "quadrupole_coupling_size_MHz": 12.4, "highest_NQR_line_MHz": 1.96}, "W": {"Vzz_1e21_V_per_m2": -1.99, "asymmetry": 0.29}, "Mo1": {"Vzz_1e21_V_per_m2": -1.72, "asymmetry": 0.01, "isotope": "95Mo", "quadrupole_coupling_size_MHz": 0.917, "highest_NQR_line_MHz": 0.275}, "Mo2": {"Vzz_1e21_V_per_m2": -2.32, "asymmetry": 0.55, "isotope": "95Mo", "quadrupole_coupling_size_MHz": 1.23, "highest_NQR_line_MHz": 0.351}, "Mo3": {"Vzz_1e21_V_per_m2": -1.43, "asymmetry": 0.84, "isotope": "95Mo", "quadrupole_coupling_size_MHz": 0.76, "highest_NQR_line_MHz": 0.206}}}, "ground_state": {"method": "r²SCAN", "program": "dft", "energy_above_hull_meV_per_atom": 35, "magnetic_order": "none"}, "notes_on_the_results": {"notes": ["By Löwdin's projections, Nb's d orbitals hold 4.34 electrons, and dxy + dx²−y² − (dxz + dyz)/2 − dz² is −0.01, with z along the axis of Vzz. These counts move charge from anions to cations, so they compare only between sites with like neighbours, and to about 0.03 electron. A positive imbalance makes Vzz more positive, but uneven p orbitals, which aren't counted, often outweigh it.", "At W, Mo1, Mo2 and Mo3, a coarser mesh of k-points may change the gradient by up to a quarter, or by 0.04 × 10²¹ V/m² where it is small.", "Where the asymmetry is near 1, Vzz's sign and axis say little."]}, "run_times": {"this_property": ["r²SCAN single point with electric field gradients, 2 runs (10 atoms): 18 s (1,200 k-points) and 42 s (3,159 k-points) on 16 vCPUs (AMD EPYC).", "r²SCAN single point (10 atoms, 576 k-points): 15 s on 16 vCPUs (AMD EPYC).", "Together these used 20 vCPU-minutes."]}}